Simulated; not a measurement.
{"formula": "Sr5Bi3N", "space_group": "I4/mcm", "property": "orbital make-up of the electronic states", "method": {"name": "r²SCAN+rVV10, with Löwdin's projections of the states", "program": "our DFT code", "known_error": "In our tests on 61 crystals, our DFT code and VASP agreed within 0.05 eV on a centre and 1 point on a share nine times in ten, but another choice of orbitals often changes a share by 10 to 60% of itself, and typically moves a centre by 0.1 eV, or by 0.3 for an early metal's d and 0.7 for a metal's p."}, "notes": ["Our DFT code projects the states on free atoms' orbitals, made orthogonal by Löwdin's method, and our own script averages over energy, so counts and shares are approximate.", "A shell's centre is the mean energy of the middle 80% of its filled states, over all its element's atoms, and its marks are the means around their 10% and 90% points. Its count includes its share of the bonds, so a formally empty shell has one too.", "What a shell has below the lowest energy that is counted, as in the 2s bands of N, O and F, is left out, so its count can be short.", "Energies are from the valence-band top, and states are counted down to −12 eV, or −17 for Bi 6s. A shell may have gaps between its marks, so its centre is a mean and needn't be a level. Weight in a distant band can pull a mark far out, and the centre too.", "The shares of the highest filled and the lowest empty state are means over any states that are degenerate with them. Those within 0.3 eV can differ, since a flatter band nearby can outweigh that state.", "The rest of the states lies in shells that aren't named, such as most elements' outer s, or in no orbital, as between the atoms. Most metals' empty p shells aren't projected on, so their neighbours' counts and shares take in part of that weight.", "The empty d shell of Sr is projected on for the shares, and not for the counts.", "The d shell of Sr is wide enough to take in part of the neighbours' states, so its weight in the filled states can be too high.", "These states are calculated without spin–orbit coupling, which would split Bi 6p."], "caution": "The crystal's structure or ground state is in some doubt; see the notes after the results.", "structure": {"cell": {"a": 8.585, "c": 16.332}, "sites": [["Sr", "4c", 0, 0, 0], ["Sr", "16l", 0.1518, 0.6518, 0.1611], ["Bi", "4a", 0, 0, 0.25], ["Bi", "8h", 0.3727, 0.8727, 0], ["N", "4b", 0, 0.5, 0.25]], "relaxed_in": "r²SCAN+rVV10", "starting_structure": "a calculated one from the Alexandria database"}, "values": {"filled_shells": {"Bi 6s": {"electrons_per_atom": 1.8, "centre_eV": -9.83, "lower_mark_eV": -10.9, "upper_mark_eV": -9.2}, "Bi 6p": {"electrons_per_atom": 4.5, "centre_eV": -1.24, "lower_mark_eV": -2.6, "upper_mark_eV": -0.3}, "N 2p": {"electrons_per_atom": 4.8, "centre_eV": -0.49, "lower_mark_eV": -1.2, "upper_mark_eV": -0.1}}, "shares_within_0.3_eV_of_the_valence_band_top_percent": {"N 2p": 39, "Bi 6p": 35, "Sr 4d": 23, "the rest": 3}, "shares_within_0.3_eV_of_the_conduction_band_bottom_percent": {"Bi 6p": 49, "Sr 4d": 34, "Bi 6s": 6, "N 2p": 1, "the rest": 10}, "shares_of_the_highest_filled_state_percent": {"N 2p": 56, "Sr 4d": 22, "Bi 6p": 19, "the rest": 3}, "shares_of_the_lowest_empty_state_percent": {"Bi 6p": 48, "Sr 4d": 28, "Bi 6s": 8, "the rest": 16}}, "ground_state": {"method": "r²SCAN+rVV10", "program": "our DFT code", "energy_above_hull_meV_per_atom": 42, "magnetic_order": "none"}, "notes_on_the_results": {"notes": ["The remaining notes are on the crystal's structure and ground state.", "Spin–orbit coupling narrows the gap in r²SCAN+rVV10 little, if at all. In our tests on such compounds of Pb, Bi or Po, that gap was typically 20 to 30% narrower than HSE06's, which may itself be too wide."]}, "run_times": {"this_property": ["Our DFT code, r²SCAN+rVV10 single point with density of states, 2 runs (18 atoms, 4×4×4 k-mesh, 8×8×8 k-mesh for the density of states): 41 to 57 s each on 16 vCPUs (AMD EPYC).", "Of these, the runs added for the analysis of the shells (methods run: r²SCAN+rVV10) used 11 vCPU-minutes.", "Of these, the runs added for the analysis of the band edges (methods run: r²SCAN+rVV10) used 15 vCPU-minutes.", "A calculation may also rest on runs that weren't added for it."]}}